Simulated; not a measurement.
{"formula": "YAsSe", "space_group": "Pnma", "property": "Raman spectrum", "method": {"name": "harmonic modes at Γ, from force constants by perturbation theory in r²SCAN", "program": "The DFT code, with our own scripts for the modes and their symmetries", "known_error": "In our tests on 8 metals, half of 23 measured Raman lines were met within 2.1%, but three were 13 to 15% off."}, "notes": ["Only a few kinds of bond are examined in naming a mode's motion, so it may also stretch others.", "The lines' areas aren't calculated.", "The k-points can move a metal's low modes far: in our tests a denser mesh raised one by half in one metal, and made a large imaginary one real in another."], "caution": "Some of these results are doubtful; see the notes after them.", "values": {"lines_allowed_by_symmetry": 18, "strongest_line_cm-1": null, "strongest_line_percent_of_area": null, "strongest_line_efficiency_1e-9_per_cm_per_sr": null, "total_efficiency_1e-9_per_cm_per_sr": null, "lines": [{"frequency_cm-1": 46, "symmetry": "B3g", "kinetic_energy_and_motion": "Y 51%, Se 49%"}, {"frequency_cm-1": 46, "symmetry": "Ag", "kinetic_energy_and_motion": "Se 50%, Y 49%"}, {"frequency_cm-1": 81, "symmetry": "B1g", "kinetic_energy_and_motion": "Y 66%, Se 33%"}, {"frequency_cm-1": 83, "symmetry": "B2g", "kinetic_energy_and_motion": "Y 65%, Se 33%"}, {"frequency_cm-1": 94, "symmetry": "B2g", "kinetic_energy_and_motion": "Se 61%, Y 39%"}, {"frequency_cm-1": 121, "symmetry": "B1g", "kinetic_energy_and_motion": "As 98%; stretches As–As"}, {"frequency_cm-1": 121, "symmetry": "B3g", "kinetic_energy_and_motion": "As 99%; stretches As–As"}, {"frequency_cm-1": 132, "symmetry": "Ag", "kinetic_energy_and_motion": "As 98%"}, {"frequency_cm-1": 133, "symmetry": "B2g", "kinetic_energy_and_motion": "As 97%"}, {"frequency_cm-1": 148, "symmetry": "Ag", "kinetic_energy_and_motion": "Se 69%, Y 31%"}, {"frequency_cm-1": 171, "symmetry": "Ag", "kinetic_energy_and_motion": "Y 66%, Se 34%"}, {"frequency_cm-1": 179, "symmetry": "Ag", "kinetic_energy_and_motion": "Y 50%, Se 44%"}, {"frequency_cm-1": 180, "symmetry": "B3g", "kinetic_energy_and_motion": "Se 50%, Y 49%"}, {"frequency_cm-1": 190, "symmetry": "B2g", "kinetic_energy_and_motion": "Se 59%, Y 28%"}, {"frequency_cm-1": 191, "symmetry": "B1g", "kinetic_energy_and_motion": "Se 66%, Y 34%"}, {"frequency_cm-1": 198, "symmetry": "B2g", "kinetic_energy_and_motion": "Y 42%, As 30%, Se 28%; stretches As–As"}, {"frequency_cm-1": 203, "symmetry": "Ag", "kinetic_energy_and_motion": "As 94%; stretches As–As"}, {"frequency_cm-1": 207, "symmetry": "B2g", "kinetic_energy_and_motion": "As 57%, Y 25%, Se 18%; stretches As–As"}], "optical_modes_by_where_symmetry_allows_them": {"Raman": "6Ag + 3B1g + 6B2g + 3B3g", "infrared": "5B1u + 2B2u + 5B3u", "neither Raman nor infrared": "3Au"}}, "structure": {"cell": {"a": 17.545, "b": 3.896, "c": 3.943}, "sites": [["Y", "4c", 0.1398, 0.25, 0.2339], ["As", "4c", 0.0019, 0.25, 0.711], ["Se", "4c", 0.3126, 0.25, 0.2363]], "relaxed_in": "r²SCAN", "starting_structure": "a calculated one from the Materials Project"}, "ground_state": {"method": "r²SCAN", "program": "dft", "energy_above_hull_meV_per_atom": 0, "magnetic_order": "none"}, "notes_on_the_results": {"notes": ["In r²SCAN the crystal has no gap, so any laser would be in resonance.", "A separate calculation of its harmonic spectrum, by frozen waves, found no imaginary mode at its own wavevectors.", "The remaining notes are on the crystal's structure and ground state.", "The ground state's bands, in r²SCAN, touch or overlap only slightly, and that functional can close a real gap."]}, "run_times": {"this_property": ["r²SCAN DFPT Γ-point phonons with their ground state (12 atoms, 324 k-points): 21 min on 16 vCPUs (AMD EPYC)."]}}